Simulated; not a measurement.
{"formula": "C12H14O6", "space_group": "C222_1", "property": "spin–orbit splittings at the band edges", "method": {"name": "r²SCAN with spin–orbit coupling", "program": "dft", "known_error": "In our tests on 11 semiconductors with no atom heavier than tellurium, r²SCAN's split-off energies were typically 5% under the measured ones (in Carrier and Wei, arXiv:cond-mat/0403409), while its gaps are usually too narrow, and its spin splittings have had only one test against measurement (Sakano et al., arXiv:1205.3005)."}, "notes": ["The bands, and so the gap, were made self-consistent with spin–orbit coupling, with no atom moved.", "Coordinates of k are in the reciprocal axes of the conventional cell.", "The remaining notes are on the crystal's structure and ground state.", "In a crystal of molecules, the gap in r²SCAN+rVV10 was typically 35 to 45% narrower than by G₀W₀ in our tests."], "structure": {"cell": {"a": 4.906, "b": 11.39, "c": 19.964}, "sites": [["C", "4b", 0, 0.0177, 0.25], ["C", "4b", 0, 0.2611, 0.25], ["C", "8c", 0.0271, 0.4353, 0.6248], ["C", "8c", 0.0696, 0.3507, 0.9291], ["C", "8c", 0.1784, 0.4635, 0.408], ["C", "8c", 0.1691, 0.0791, 0.2938], ["C", "8c", 0.1762, 0.2016, 0.2926], ["H", "4b", 0, 0.3562, 0.25], ["H", "4b", 0, 0.9226, 0.25], ["H", "8c", 0.033, 0.4066, 0.4337], ["H", "8c", 0.1345, 0.1878, 0.4879], ["H", "8c", 0.1634, 0.3852, 0.6574], ["H", "8c", 0.1682, -0.0043, 0.0574], ["H", "8c", 0.1864, 0.2498, 0.8246], ["H", "8c", 0.2821, 0.4132, 0.3693], ["O", "8c", 0.0851, 0.2736, 0.5511], ["O", "8c", 0.1856, 0.1295, 0.4523], ["O", "8c", 0.1847, 0.4883, 0.837]], "relaxed_in": "r²SCAN+rVV10", "starting_structure": "a measured one from the Crystallography Open Database"}, "values": {"r²SCAN_gap_without_the_coupling_eV": 4.18, "r²SCAN_gap_with_the_coupling_eV": 4.18, "valence_top_at": "near k = (0.56, 0, 0)", "conduction_bottom_at": "near k = (0.28, 1, 0)", "valence_spin_splitting_meV": 0, "conduction_spin_splitting_meV": 1}, "ground_state": {"method": "r²SCAN+rVV10", "program": "dft", "energy_above_hull_meV_per_atom": 196, "magnetic_order": "none"}, "notes_on_the_results": {"notes": ["Without the coupling, neither edge is a threefold level that lies clear of the other bands, so no split-off energy is given.", "Spins at the valence edge: the band's two branches lie within 1 meV of each other. The edge is a valley away from the k-points at which time reversal makes them meet, so it has no linear coefficient.", "Spins at the conduction edge: the band's two branches lie within 1 meV of each other. The edge is a valley away from the k-points at which time reversal makes them meet, so it has no linear coefficient.", "The remaining notes are on the crystal's structure and ground state.", "Its volume ends 8% smaller than in the measured structure from which it began. The calculation leaves out thermal and zero-point expansion."]}, "run_times": {"this_property": ["r²SCAN single point, 2 runs (64 atoms): 12 s (24 k-points) and 34 s (96 k-points) on 16 vCPUs (Intel Xeon).", "r²SCAN single point with band energies, 2 runs (64 atoms, 24 k-points): 35 s (bands at 25 k-points) and 40 s (bands at 40 k-points) on 16 vCPUs (Intel Xeon).", "r²SCAN+SOC single point with band energies (64 atoms, 24 k-points, with a search for the band edges over many further k-points): 3.8 min on 16 vCPUs (Intel Xeon).", "Together these used 93 vCPU-minutes."]}}